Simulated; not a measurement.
{"formula": "Mg2Ag3Ga", "space_group": "P2/m", "property": "plasma frequency and Fermi velocity", "method": {"name": "r²SCAN", "program": "The DFT code and BoltzTraP2 26.3.1", "known_error": "In our tests on 28 metals, its plasma frequencies missed the measured ones by 13% in the median and were mostly too high, most of all in the magnets Fe and FeSn, at 1.7 and 2.6 times the measured."}, "notes": ["BoltzTraP2 interpolated the bands from 5597 irreducible k-points. The sums over the Fermi surface are at 300 K, without spin–orbit coupling. The plasma frequency is Drude's, unscreened. All electrons are taken to have one mean free path λ, which isn't calculated. Correlations that make electrons heavier are left out."], "values": {"plasma_frequency_eV": 6.78, "rms_fermi_velocity_1e5_m_per_s": 10.9, "resistivity_times_mean_free_path_1e-16_ohm_m2": 12.4, "lowest_plasma_frequency_eV": 6.46, "highest_plasma_frequency_eV": 7.19, "resistivity_times_mean_free_path_along_best_axis_1e-16_ohm_m2": 11.1, "resistivity_times_mean_free_path_along_worst_axis_1e-16_ohm_m2": 13.9}, "structure": {"cell": {"a": 4.606, "b": 6.553, "c": 7.313, "beta": 108.1}, "sites": [["Mg", "1a", 0, 0, 0], ["Mg", "1b", 0, 0.5, 0], ["Mg", "2m", 0.3329, 0, 0.6671], ["Ag", "2j", 0.5, 0.2457, 0], ["Ag", "4o", 0.173, 0.2646, 0.3446], ["Ga", "2n", 0.343, 0.5, 0.6873]], "relaxed_in": "r²SCAN", "starting_structure": "a calculated one from the Alexandria database"}, "ground_state": {"method": "r²SCAN", "program": "dft", "energy_above_hull_meV_per_atom": 23, "magnetic_order": "none"}, "notes_on_the_results": {"notes": ["The plasma frequency is 7.19 eV along a, 6.67 normal to the ab plane and 6.46 along b, with a root mean square of 6.78. On their own k-mesh, these sums have 0.26 states per eV and atom at the Fermi level.", "The resistivity times λ is 11.1 × 10⁻¹⁶ Ω m² along a, 12.5 normal to the ab plane and 13.9 along b, with a harmonic mean of 12.4.", "The remaining notes are on the crystal's structure and ground state.", "The crystal's structure is within 0.1 Å of space group Cmmm."]}, "run_times": {"this_property": ["r²SCAN single point with band energies, 16 runs (12 atoms, 192 k-points): from 13 s (bands at 108 k-points) to 36 s (bands at 933 k-points) on 16 vCPUs (AMD EPYC), summing to 6.5 min.", "BoltzTraP2, band interpolation and Boltzmann transport, 4 runs (12 atoms, 6 bands): from 12 s (108 irreducible k-points) to 31 s (2,072 irreducible k-points) on 4 vCPUs (AMD EPYC), summing to 77 s.", "BoltzTraP2, band interpolation and Boltzmann transport (12 atoms, 6 bands, 5,597 irreducible k-points): 3.1 min on 32 vCPUs (AMD EPYC).", "Together these used 3.5 vCPU-hours."]}}